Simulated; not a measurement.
{"material": "amorphous Ga₆₆In₂₃Si₁₁ oxide", "family": "amorphous oxide semiconductors", "design": {"base": "Ga", "second": "Si", "second_percent": 11, "third": "In", "third_percent": 23, "fourth": null, "fourth_percent": 0}, "nominal_atomic_percent": {"Ga": 25.83, "In": 9.0, "O": 60.86, "Si": 4.31}, "method": "One cell of this glass, which learned potentials quenched from the melt and DFT then relaxed. One cell's values scatter about the glass's. Springs kept the hot anions from pairing. So fast a quench leaves more disorder than a real glass has, and the composition may really crystallise or unmix. VASP then calculated the cells in r²SCAN+rVV10 at one k-point, without spin. A cell counts as relaxed if no force is over 0.15 eV/Å. A learned potential proposes how the ions follow a strain or a field, and directions in which it slides are pinned. That can leave one cell's modulus a fifth too high. The moduli are Voigt's averages, an upper bound. Neighbours are counted within 1.32 times the cation's usual distance to its three nearest anions, and their means are over the cations. The mean bond length averages each kind of bond's median. The formation energy is from the elements' crystals and molecules, whose runs had their own cutoff and k-meshes, with no correction. The electrons' responses are plain r²SCAN's. The spectrum is of independent electrons on a finer mesh, with the empty bands raised by HSE06's shift. Tauc's line is fitted where α is 30,000 to 200,000 per cm, and no gap is given where it ends well below the cells' lowest transitions. The index is at 633 nm, from ε∞ in a finite field, with that spectrum's dispersion.", "check_against_measurements": {"summary": "Against measurements on dense films and bulk glasses of oxides and oxynitrides, this method's mean error, and its root-mean-square error in a change, were: density 1% low and 5% (45 cases); Young's modulus 18% low and 21% (29 cases); index 1% high and 3% (34 cases); dielectric constant κ 3% low and 37% (76 cases); Tauc gap 13% low and 23% (31 cases, and 1 with no value). Over amorphous materials of all sorts, they were 1% high and 2% for 50 bond lengths, and 1% high and 13% for 53 coordination numbers. No formation energy or thermal conductivity was compared.", "properties": {"density": {"bar": "met", "least_change_taken_as_resolved": "12%"}, "Young's modulus": {"bar": "missed, with an error in a change of 21% (23% among films), against a bar of 11% and 64% for predicting no change", "least_change_taken_as_resolved": "26%"}, "refractive index": {"bar": "missed, with an error in a change of 4.1% among films, against a bar of 3.5% and 19% for predicting no change", "least_change_taken_as_resolved": "7%"}, "dielectric constant κ": {"bar": "missed, with an error in a change of 37% (45% among films), against a bar of 15% and 90% for predicting no change", "least_change_taken_as_resolved": "57%"}, "mean bond length": {"bar": "missed, with an error in a change of 2.7% among films, against a bar of 2% and 22% for predicting no change", "least_change_taken_as_resolved": "4%"}, "mean coordination number": {"bar": "missed, with an error in a change of 13% (15% among films), against a bar of 10% and 69% for predicting no change", "least_change_taken_as_resolved": "17%"}}}, "atoms_in_the_cell": {"Ga": 25, "In": 9, "O": 59, "Si": 4}, "density_g_per_cm3": 5.192, "youngs_modulus_gpa": 100.71, "mean_coordination": 4.632, "mean_bond_length_angstrom": 1.927, "formation_energy_ev_per_atom": -2.052, "bulk_modulus_gpa": 83.757, "shear_modulus_gpa": 38.746, "failures": [], "structure_from_the_learned_potential": {"cubic_cell_side_angstrom": 10.747, "positions_angstrom": {"Ga": [[0.349, 1.736, 8.545], [6.854, 9.49, 0.632], [2.404, 8.839, 4.886], [3.61, 1.187, 4.597], [3.236, 0.575, 1.315], [8.431, 3.017, 9.933], [5.028, 9.921, 6.643], [8.631, 5.381, 7.393], [8.608, 1.471, 1.896], [3.416, 6.299, 3.991], [5.967, 1.233, 2.969], [7.96, 6.337, 3.99], [5.03, 5.99, 10.212], [6.146, 3.94, 8.404], [10.033, 8.657, 3.917], [2.518, 4.218, 9.195], [5.726, 8.657, 3.659], [1.682, 3.613, 3.868], [3.471, 1.846, 7.865], [0.296, 0.835, 3.906], [5.742, 6.7, 6.613], [2.07, 5.441, 1.234], [6.995, 4.207, 1.868], [5.806, 0.729, 9.416], [0.738, 8.845, 0.886]], "In": [[3.649, 8.086, 1.36], [3.088, 7.627, 8.237], [0.425, 6.349, 9.49], [0.668, 6.485, 5.927], [4.495, 3.033, 0.377], [0.513, 2.79, 0.891], [4.457, 3.882, 5.562], [7.423, 2.949, 5.102], [7.736, 8.635, 8.34]], "O": [[10.272, 6.099, 7.619], [0.853, 0.064, 8.151], [6.36, 10.317, 4.228], [6.548, 9.838, 9.562], [7.499, 6.841, 7.241], [6.802, 2.271, 9.35], [8.051, 8.24, 0.061], [8.956, 9.988, 4.593], [5.724, 2.834, 1.968], [8.961, 4.313, 5.855], [9.719, 6.314, 0.159], [6.544, 7.336, 4.67], [5.378, 5.69, 8.42], [3.913, 8.245, 3.813], [4.846, 8.223, 7.299], [1.935, 1.751, 3.858], [10.409, 1.206, 2.153], [8.002, 4.405, 8.805], [7.99, 6.646, 2.176], [5.271, 2.116, 4.615], [4.572, 0.896, 0.012], [1.266, 8.303, 9.09], [3.596, 6.169, 2.132], [10.191, 2.165, 4.846], [9.587, 7.036, 4.672], [5.652, 8.712, 1.794], [3.571, 10.304, 5.533], [2.178, 5.729, 8.228], [7.748, 1.183, 6.095], [7.718, 1.77, 3.434], [7.296, 4.62, 3.661], [1.05, 4.513, 10.434], [1.572, 7.177, 0.706], [2.517, 2.213, 0.987], [10.411, 2.939, 7.424], [10.566, 9.854, 10.449], [0.802, 4.339, 5.376], [7.239, 0.36, 1.363], [1.696, 7.052, 4.187], [4.236, 7.63, 10.133], [3.3, 4.378, 3.942], [0.825, 9.768, 4.123], [8.455, 3.204, 1.056], [4.331, 5.979, 5.666], [0.996, 4.305, 2.311], [6.286, 4.007, 6.548], [4.39, 3.22, 8.817], [6.166, 4.845, 0.318], [2.337, 9.72, 1.314], [3.506, 4.856, 10.688], [9.984, 8.364, 2.008], [6.905, 9.616, 6.56], [9.658, 9.03, 8.047], [3.145, 2.356, 6.169], [4.691, 0.478, 7.93], [10.03, 2.09, 10.027], [1.929, 8.115, 6.519], [2.037, 2.434, 8.859], [4.228, 0.486, 2.857]], "Si": [[10.33, 3.364, 5.903], [7.62, 10.533, 5.34], [0.182, 9.531, 8.885], [8.939, 7.33, 1.084]]}}, "structure_relaxed_by_dft": {"cubic_cell_side_angstrom": 10.702, "positions_angstrom": {"Ga": [[0.321, 1.722, 8.512], [6.832, 9.438, 0.624], [2.398, 8.796, 4.862], [3.59, 1.173, 4.566], [3.192, 0.612, 1.315], [8.388, 3.042, 9.916], [5.05, 9.892, 6.584], [8.605, 5.354, 7.349], [8.571, 1.474, 1.884], [3.405, 6.246, 3.962], [5.96, 1.235, 2.946], [7.929, 6.274, 4.015], [5.009, 6.02, 10.188], [6.111, 3.962, 8.388], [10.0, 8.588, 3.901], [2.529, 4.2, 9.13], [5.701, 8.627, 3.649], [1.667, 3.567, 3.849], [3.435, 1.818, 7.825], [0.265, 0.792, 3.881], [5.714, 6.655, 6.576], [2.057, 5.416, 1.234], [6.995, 4.274, 1.873], [5.782, 0.736, 9.383], [0.689, 8.832, 0.877]], "In": [[3.602, 8.083, 1.389], [3.106, 7.614, 8.207], [0.441, 6.33, 9.447], [0.717, 6.435, 5.943], [4.495, 3.055, 0.389], [0.49, 2.805, 0.891], [4.44, 3.857, 5.544], [7.391, 2.934, 5.096], [7.7, 8.566, 8.302]], "O": [[10.248, 6.054, 7.595], [0.841, 0.056, 8.077], [6.349, 10.278, 4.234], [6.562, 9.814, 9.516], [7.478, 6.804, 7.182], [6.747, 2.301, 9.361], [7.965, 8.117, 0.055], [8.972, 9.982, 4.559], [5.745, 2.845, 1.956], [8.935, 4.313, 5.798], [9.676, 6.23, 0.136], [6.503, 7.294, 4.657], [5.337, 5.714, 8.387], [3.887, 8.214, 3.771], [4.853, 8.202, 7.259], [1.918, 1.702, 3.813], [10.373, 1.173, 2.118], [7.968, 4.417, 8.778], [7.959, 6.448, 2.152], [5.265, 2.098, 4.615], [4.515, 0.917, 10.693], [1.285, 8.286, 9.084], [3.611, 6.137, 2.106], [10.165, 2.172, 4.804], [9.548, 6.984, 4.676], [5.64, 8.654, 1.788], [3.562, 10.252, 5.506], [2.183, 5.72, 8.156], [7.752, 1.191, 6.11], [7.72, 1.732, 3.451], [7.182, 4.59, 3.71], [1.054, 4.499, 10.378], [1.548, 7.167, 0.75], [2.509, 2.275, 1.015], [10.327, 2.935, 7.403], [10.473, 9.837, 10.381], [0.837, 4.312, 5.386], [7.188, 0.367, 1.353], [1.683, 6.996, 4.174], [4.215, 7.665, 10.11], [3.305, 4.319, 3.893], [0.84, 9.689, 4.072], [8.457, 3.235, 1.087], [4.268, 5.951, 5.654], [0.951, 4.308, 2.321], [6.268, 4.034, 6.529], [4.345, 3.233, 8.743], [6.154, 4.844, 0.295], [2.282, 9.717, 1.314], [3.501, 4.868, 10.628], [9.874, 8.292, 1.988], [6.932, 9.572, 6.537], [9.627, 8.94, 7.991], [3.105, 2.343, 6.128], [4.71, 0.496, 7.868], [9.966, 2.073, 9.996], [1.928, 8.099, 6.509], [2.011, 2.403, 8.839], [4.225, 0.472, 2.835]], "Si": [[10.294, 3.355, 5.876], [7.629, 10.506, 5.326], [0.177, 9.484, 8.829], [8.876, 7.219, 1.071]]}}, "run_times": ["melt and quench on the learned potential PET-MAD-S 1.6 (with VASP's single points, to correct its pressure), 6 runs (97 to 100 atoms): 1,640 to 4,463 s each on 16 vCPUs (AMD EPYC, Intel Xeon).", "r²SCAN+rVV10 relaxation in VASP, 6 runs (97 to 100 atoms): 709 to 7,158 s each on 16 vCPUs (AMD EPYC, Intel Xeon).", "r²SCAN response to a field in VASP, 4 runs (97 to 100 atoms): 1,266 to 3,177 s each on 16 vCPUs (AMD EPYC, Intel Xeon).", "r²SCAN+rVV10 force constants in VASP, 4 runs (97 to 100 atoms): 1,753 to 2,754 s each on 16 vCPUs (AMD EPYC).", "r²SCAN+rVV10 elastic constants in VASP, 6 runs (97 to 100 atoms): 2,399 to 3,084 s each on 16 vCPUs (AMD EPYC, Intel Xeon).", "HSE06 levels in VASP, 4 runs (97 to 100 atoms): 277 to 437 s each on 16 vCPUs (AMD EPYC).", "r²SCAN optical spectrum in VASP, 4 runs (97 to 100 atoms): 1,349 to 6,411 s each on 16 vCPUs (AMD EPYC, Intel Xeon)."]}